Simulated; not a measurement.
{"formula": "Ti6CoGe2", "space_group": "P-62m", "property": "magnetic ordering temperature, exchange couplings and magnons", "method": {"name": "r²SCAN linear response, with a classical Monte Carlo", "program": "The DFT code and UppASD 6.0.2"}, "notes": ["The spins are turned slightly, with all the electrons free to relax, and the energy is mapped on E = −Σ J e·e over pairs of unit vectors, so a positive J favours parallel spins.", "The response is on a k-mesh of 384 points, with 192 empty bands and a smearing of 0.1 eV.", "The model leaves out anisotropy, which can hold a collinear order against a small gain.", "The Curie–Weiss temperature is much rougher than an ordering temperature, and can have the wrong sign where couplings compete.", "A coupling's neighbours are the number of such pairs that an atom of its first site has, on average.", "An element's sites are numbered as they come in the structure.", "The remaining notes are on the crystal's structure and ground state.", "r²SCAN puts the magnetic metals Cr, Fe and Co too low in energy beside many of their compounds, so one that has been made can seem unstable, most of all where that element is among its competing phases."], "caution": "Some of these results are doubtful; see the notes after them.", "values": {"neel_temperature_K": null, "mean_field_temperature_K": null, "curie_weiss_temperature_K": -164, "model_keeps_the_order": false, "magnon_bandwidth_meV": null, "mean_spins_with_what_they_induce_μB": {"Ti1": 0.61}, "chief_couplings": [{"pair": "Ti1–Ti1", "distance_Å": 3.18, "neighbours": 1.33, "spins": "opposed", "J_meV": -20.1}, {"pair": "Ti1–Ti1", "distance_Å": 3.18, "neighbours": 0.667, "spins": "opposed", "J_meV": -13.9}, {"pair": "Ti1–Ti1", "distance_Å": 3.77, "neighbours": 1.33, "spins": "opposed", "J_meV": -6.1}, {"pair": "Ti1–Ti1", "distance_Å": 3.77, "neighbours": 2.67, "spins": "half opposed", "J_meV": -4.4}, {"pair": "Ti1–Ti1", "distance_Å": 4.93, "neighbours": 8, "spins": "33% opposed", "J_meV": {"from": 1.0, "to": 1.5}}, {"pair": "Ti1–Ti1", "distance_Å": 4.98, "neighbours": 0.667, "spins": "parallel", "J_meV": -1.0}, {"pair": "Ti1–Ti1", "distance_Å": 4.98, "neighbours": 1.33, "spins": "parallel", "J_meV": -0.2}, {"pair": "Ti1–Ti1", "distance_Å": 5.91, "neighbours": 4, "spins": "opposed", "J_meV": 0.9}, {"pair": "Ti1–Ti1", "distance_Å": 6.37, "neighbours": 2, "spins": "parallel", "J_meV": 2.0}]}, "structure": {"cell": {"a": 7.142, "c": 3.185}, "sites": [["Ti", "3f", 0.4028, 0, 0], ["Ti", "3g", 0.7499, 0, 0.5], ["Co", "1a", 0, 0, 0], ["Ge", "2d", "1/3", "2/3", 0.5]], "relaxed_in": "r²SCAN", "starting_structure": "a guess, made by putting other elements into a known structure and scaling its cell"}, "ground_state": {"method": "r²SCAN", "program": "dft", "energy_above_hull_meV_per_atom": 23, "magnetic_order": "antiferromagnetic"}, "notes_on_the_results": {"notes": ["With all its spins parallel, the crystal lies 7.2 meV per spin above this order in r²SCAN, which is far less than in the model. So its spins don't follow the model, and none of these values can be relied on.", "In this calculation it is a metal. The moment on Co (0.12 μB) counts as induced, and not as a spin.", "All of one atom's couplings add up to: Ti1 +46.9 meV. In such a sum each counts as positive where it favours this order. The model fades them out between 7 and 14 Å, and each sum is of the faded ones, though the chief couplings are given whole. Pairs that the crystal's symmetry relates have different couplings in this order, which no Heisenberg model on a rigid lattice would give. The couplings are therefore averaged, and then add up to: Ti1 +42.9 meV. In the model, parallel spins lie 43 meV per spin above this order, with the structure held.", "Cooled in UppASD, the model ends in a spiral or canted state, 8.3 meV per spin below this order. That gain is 27.8% of the cooled state's energy. In that state the Ti1–Ti1 pairs at 3.77 Å that are parallel in this order have a mean cosine of −0.50, and the Ti1–Ti1 pairs at 3.77 Å that are opposed in this order have a mean cosine of −0.50. That is for the averaged couplings. With those that were calculated, a small turn lowers this order's energy markedly, so a canted state or another order may lie lower.", "In a classical Monte Carlo (UppASD) the cooled state orders at 131 K, against 230 K in mean field. Since that state isn't the collinear order that was calculated, neither of its temperatures is given as a value. Couplings from small turns may not hold so far from the calculated order, so they suggest only that turning some spins would lower it. Moments this small change their size as they turn, which the model leaves out, so the temperatures may be wrong by a factor of two or more.", "The remaining notes are on the crystal's structure and ground state.", "DFT often gives a metal weak moments that the real one lacks, so this one's may not be real."]}, "run_times": {"this_property": ["r²SCAN single point (18 atoms, 72 k-points, spin-polarised, light settings): 40 s on 4 vCPUs (AMD EPYC).", "r²SCAN single point with exchange couplings (18 atoms, 384 k-points, spin-polarised): 2.2 h on 16 vCPUs (AMD EPYC).", "UppASD, classical Heisenberg Monte Carlo temperature scan with the model's ground state (6 spins and 708 couplings per cell, supercells of some thousands of spins): 33 s on 16 vCPUs (Intel Xeon).", "Together these used 35 vCPU-hours."]}}